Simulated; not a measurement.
{"formula": "BaAg(SeO3)2", "space_group": "C2/c", "property": "lattice thermal conductivity", "of": {"temperature_K": 300}, "method": {"name": "harmonic phonons by finite displacements in r²SCAN", "program": "Our DFT code for the forces and phonopy 4.13 for the interpolation, with our own scripts for the force constants and sums", "known_error": "In our tests of r²SCAN, 11 of 136 crystals with a measured structure had an imaginary mode, and in 7 crystals whose lowest mode was at 20i to 73i cm⁻¹, VASP's lay within 9 cm⁻¹ of it."}, "notes": ["Wavevectors q are in the reciprocal axes of the conventional cell. After ≡ comes the shortest equivalent one.", "The remaining notes are on the crystal's structure and ground state.", "r²SCAN can choose the wrong magnetic order, or give one to a crystal that really has none."], "caution": "Some of these results are doubtful; see the notes after them.", "structure": {"cell": {"a": 9.138, "b": 10.945, "c": 6.589, "beta": 107.51}, "sites": [["Ag", "4e", 0, 0.0914, 0.25], ["Ba", "4e", 0, 0.6719, 0.25], ["Se", "8f", 0.1999, 0.3675, 0.3335], ["O", "8f", 0.102, 0.1043, 0.5852], ["O", "8f", 0.141, 0.4682, 0.1362], ["O", "8f", 0.1897, 0.2335, 0.1951]], "relaxed_in": "r²SCAN", "starting_structure": "a calculated one from the Alexandria database"}, "values": {"conductivity_W_per_m_K": null}, "ground_state": {"method": "r²SCAN", "program": "our DFT code", "energy_above_hull_meV_per_atom": 105, "magnetic_order": "antiferromagnetic"}, "notes_on_the_results": {"notes": ["No conductivity was calculated, since the Boltzmann equation needs every phonon to be real.", "There are imaginary modes at 2 of the 6 wavevectors that were calculated. The lowest calculated mode is 66i cm⁻¹ at the zone-boundary point q = (1, 0, 0) ≡ (0, 1, 0). It has 67% of its kinetic energy on O and 26% on Se. O moves furthest. So the crystal would distort at 0 K, unless zero-point motion prevents it. Heat can make such a structure stable, which harmonic phonons can't show.", "The remaining notes are on the crystal's structure and ground state.", "Without a U, the gap in r²SCAN of a compound with moments on an open d shell can be several times too narrow."]}, "run_times": {"this_property": ["Our DFT code, r²SCAN single point, 139 runs (spin-polarised): from 38 s (20 atoms, 192 k-points) to 7.0 min (40 atoms, 96 k-points) on 16 vCPUs, summing to 8.2 h.", "Our DFT code, PBEsol+U single point, 4 runs (20 atoms, spin-polarised): from 21 s (24 k-points, light settings) to 38 s (36 k-points) on 4 vCPUs (Intel Xeon), summing to 1.9 min.", "Our DFT code, PBEsol+U single point, 2 runs (20 atoms, spin-polarised): 38 s (192 k-points) and 40 s (147 k-points) on 16 vCPUs (Intel Xeon).", "Our DFT code, PBEsol+U search for the lowest filling of the orbitals, 2 runs (20 atoms, 12 k-points, spin-polarised, light settings): 24 to 39 s each on 4 vCPUs (Intel Xeon).", "Our DFT code, PBEsol+U relaxation (20 atoms, 60 k-points, spin-polarised, 8 steps): 57 s on 16 vCPUs (Intel Xeon).", "Our DFT code, PBEsol+U single point with band energies, 3 runs (20 atoms, 147 k-points, spin-polarised): from 15 s (bands at 35 k-points) to 89 s (bands at 131 k-points) on 16 vCPUs, summing to 2.4 min.", "phonopy, phonon spectrum and thermal properties from given force constants (20 atoms): 2 s on 4 vCPUs (Intel Xeon).", "phonopy, phonon density of states from given force constants (20 atoms): 2 s on 4 vCPUs (Intel Xeon).", "Together these used 132 vCPU-hours."]}}